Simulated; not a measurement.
{"formula": "Ni2CrTe3", "space_group": "P2_1/m", "property": "magnetic moments under pressure", "method": {"name": "r²SCAN+rVV10, from cells of slightly less and more volume with the shape and atoms relaxed, at 0 K", "program": "dft", "known_error": "In our tests of r²SCAN on three strongly magnetic metals, the net moment's fall with pressure was within 12% of the measured one in two of them, but three times too small in YFe₂, and in 29 crystals whose d ln m/d ln V was 1 or more, another meta-GGA found no magnetic order in half, and typically differed by a factor of two in the rest."}, "notes": ["Its molecules, chains or layers are only weakly bound to one another, so the modulus, and any slope per GPa, is rough.", "The values leave out spin–orbit coupling.", "The remaining notes are on the crystal's structure and ground state.", "r²SCAN+rVV10 can give a metal moments that are too large, or that the real one lacks, and can choose the wrong order."], "structure": {"cell": {"a": 7.341, "b": 3.743, "c": 10.023, "beta": 106.15}, "sites": [["Ni", "2e", 0.0428, 0.25, 0.428], ["Ni", "2e", 0.5877, 0.25, 0.0855], ["Cr", "2e", 0.2122, 0.25, 0.7038], ["Te", "2e", 0.5801, 0.25, 0.8311], ["Te", "2e", 0.7256, 0.25, 0.493], ["Te", "2e", 0.945, 0.25, 0.1704]], "relaxed_in": "r²SCAN+rVV10", "starting_structure": "a calculated one from the Alexandria database"}, "values": {"log_moment_slope_with_log_volume": 0.8, "hydrostatic_bulk_modulus_GPa": 31.0}, "ground_state": {"method": "r²SCAN+rVV10", "program": "dft", "energy_above_hull_meV_per_atom": 54, "magnetic_order": "antiferromagnetic"}, "notes_on_the_results": {"notes": ["With 2% less and more volume (steps of 0.02 in ln V), and the shape and atoms relaxed, in the same magnetic order, the pressure changes by +0.67 and −0.57 GPa, which is a bulk modulus of 31.0 GPa. Each 1% of volume changes a by 0.53%, b by 0.15% and c by 0.44%, and the angles too.", "The integral of the spin density's size, which is 0.86 μB per atom, changes by −1.61% when squeezed and by +1.57% when stretched, so d ln m/d ln V is 0.80."]}, "run_times": {"this_property": ["r²SCAN+rVV10 relaxation in a fixed cell, 9 runs (24 atoms, 168 k-points, spin-polarised): from 67 s (3 steps) to 3.6 min (5 steps) on 16 vCPUs, summing to 20 min."]}}